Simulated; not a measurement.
{"series": "Hyperfine couplings: single H atoms in oxygen vacancies in amorphous In–Ga–Zn oxide (In:Ga:Zn = 4:2:3)", "what_changes": "the site", "about": "These values are gathered from the members' own records, and the series may have further members that aren't given here. A pair of members is compared in the methods that have both. The methods disagree on it if two put it in opposite orders, each by more than any stated margin, and it's otherwise too close to tell if one is within that margin. Signs are counted likewise. A percentage is null where the mean size is within the margin. Agreement between methods doesn't show that they're right.", "quantities": [{"quantity": "the standard deviation of the whole ESR pattern at charge 0 (with one electron trapped on metals), in mT", "methods_and_checks": ["Plane-wave PAW DFT in VASP 6.6.1, with the potentials In_d, Ga_d_GW, Zn, O and H, at 450 eV, in a periodic amorphous cell of about 72 metal atoms, made self-consistent at the one k-point (¼, ¼, ¼). Each run begins with a rough one in PBEsol, which in a charged cell gives a BRMIX warning, as it starts from neutral atoms. Every run is a single point at a structure that r²SCAN relaxed in our DFT code, in a cell that a learned potential had quenched. A defect's structure is a minimum from a search about one site. It needn't be the lowest there, nor its charge the stable one. The cell has one defect for about 100 O, and a uniform background cancels any charge. Its O are matched to the perfect film's by the least movement, which also names any vacant site, and a distance from the defect is from the nearest of that site and its H. r²SCAN and LAK are meta-GGAs, and HSE06 is a screened hybrid. A hyperfine coupling, as ESR or ENDOR sees it, is between the cell's one unpaired electron and a nucleus, with the atoms at rest, scalar relativity and no spin–orbit coupling. It has an isotropic (Fermi contact) part and a dipolar one, and its principal values include both. The core's polarisation is included for O, and left out for the metals. The nuclear g-factors are 5.586 for ¹H, −0.758 for ¹⁷O, 1.231 for ¹¹⁵In, 1.344 for ⁶⁹Ga and 0.350 for ⁶⁷Zn, from PySCF's table. An atom's spin is that within its own sphere, so the atoms' spins add up to less than one, and H's small sphere holds only about 37% of a neutral H atom's. The spread is the share of the atoms over which the spin lies, by the participation ratio of their spins' sizes. The pattern's standard deviation is that in field of all the ESR lines together, resolved splittings included, from the couplings of all the cell's In, Ga and H, taken as those isotopes, over all directions, at a g of 2 and in a much greater field. It isn't one line's width, and where one nucleus gives most of it, ESR may see separate lines. In, Ga and Zn count as bonded to O within 2.65, 2.35 and 2.5 Å, and to H within 2.45, 2.2 and 2.25, and H to O within 1.3. Such a form is almost never the stable one, and many sites have none. Of about 2,100, 99% lay over the mean of the two neighbouring charges in HSE06, and a neutral H atom by 1.7 to 3.2 eV. In eight small radicals in r²SCAN, each element's largest principal values were on average within 3% of those of PySCF with all electrons. In another, whose spin lies in a p orbital of O, r²SCAN's isotropic part there was 50% too large, and HSE06's 4%. At a Zn with spin in its d shell, the core's term that is left out can exceed the isotropic coupling. In six defects' cells in r²SCAN, four k-points moved the largest isotropic coupling by at most 3%, though in three the gap closed, so a larger cell, which wasn't tried, might not hold the electron so. LAK's and HSE06's values are at r²SCAN's structure, and would differ at their own. No second code has repeated a film. Against the largest principal values at ten nuclei, of interstitial Zn in ZnSe, H in CaF₂, muonium in MgO and the radicals ZnH, GaO and InO, HSE06's median miss was 5%, with eight within 30%, which passes our bars of 15% and three quarters. r²SCAN's was 5%, and LAK's 6%. But the only Ga and In among them, in GaO and InO, were 46 and 68% too small in HSE06, 30 and 44% in r²SCAN, and 10 and 12% in LAK. We found no measured coupling of a vacancy, or in a film."], "members": [{"member": "cell 1, site 120"}, {"member": "cell 2, site 107", "note": "Its form is shallow in r²SCAN, and may ionise in a larger cell.", "r²SCAN": 324.7, "LAK": 335.5, "HSE06": 359.3}, {"member": "cell 2, site 113", "note": "Its form is shallow in r²SCAN, and may ionise in a larger cell. Its form is a separate and much higher structure.", "r²SCAN": 577.3, "LAK": 620.6, "HSE06": 645.3}, {"member": "cell 2, site 73"}, {"member": "cell 3, site 149", "note": "Its form lies over another that a wider search found at its site."}, {"note": "Its form is shallow in r²SCAN, and may ionise in a larger cell.", "r²SCAN": 103.0, "LAK": 106.6, "HSE06": 106.4}, {"member": "cell 5, site 151", "note": "Its form is shallow in r²SCAN, and may ionise in a larger cell. Its form lies over another that a wider search found at its site.", "r²SCAN": 279.0, "LAK": 289.4, "HSE06": 292.5}, {"member": "cell 5, site 151, from a later search", "note": "Its form is shallow in r²SCAN, and may ionise in a larger cell.", "r²SCAN": 462.1, "LAK": 505.1, "HSE06": 497.5}, {"member": "cell 5, site 72", "note": "Its form is shallow in r²SCAN, and may ionise in a larger cell. Its form is a separate and much higher structure.", "r²SCAN": 42.1, "LAK": 31.6, "HSE06": 47.4}, {"member": "cell 5, site 96", "note": "Its form is shallow in r²SCAN, and may ionise in a larger cell."}, {"member": "cell 6, site 152", "note": "Its form is shallow in r²SCAN, and may ionise in a larger cell. Its form lies over another that a wider search found at its site.", "r²SCAN": 680.9, "LAK": 722.1, "HSE06": 706.0}, {"member": "cell 6, site 86", "note": "Its form is shallow in r²SCAN, and may ionise in a larger cell. Its form is a separate and much higher structure.", "r²SCAN": 111.0, "LAK": 120.1, "HSE06": 116.2}]}, {"quantity": "¹H's isotropic coupling at an H that isn't a hydroxyl's at charge 0 (with one electron trapped on metals), in MHz", "methods_and_checks": ["Plane-wave PAW DFT in VASP 6.6.1, with the potentials In_d, Ga_d_GW, Zn, O and H, at 450 eV, in a periodic amorphous cell of about 72 metal atoms, made self-consistent at the one k-point (¼, ¼, ¼). Each run begins with a rough one in PBEsol, which in a charged cell gives a BRMIX warning, as it starts from neutral atoms. Every run is a single point at a structure that r²SCAN relaxed in our DFT code, in a cell that a learned potential had quenched. A defect's structure is a minimum from a search about one site. It needn't be the lowest there, nor its charge the stable one. The cell has one defect for about 100 O, and a uniform background cancels any charge. Its O are matched to the perfect film's by the least movement, which also names any vacant site, and a distance from the defect is from the nearest of that site and its H. r²SCAN and LAK are meta-GGAs, and HSE06 is a screened hybrid. A hyperfine coupling, as ESR or ENDOR sees it, is between the cell's one unpaired electron and a nucleus, with the atoms at rest, scalar relativity and no spin–orbit coupling. It has an isotropic (Fermi contact) part and a dipolar one, and its principal values include both. The core's polarisation is included for O, and left out for the metals. The nuclear g-factors are 5.586 for ¹H, −0.758 for ¹⁷O, 1.231 for ¹¹⁵In, 1.344 for ⁶⁹Ga and 0.350 for ⁶⁷Zn, from PySCF's table. An atom's spin is that within its own sphere, so the atoms' spins add up to less than one, and H's small sphere holds only about 37% of a neutral H atom's. The spread is the share of the atoms over which the spin lies, by the participation ratio of their spins' sizes. The pattern's standard deviation is that in field of all the ESR lines together, resolved splittings included, from the couplings of all the cell's In, Ga and H, taken as those isotopes, over all directions, at a g of 2 and in a much greater field. It isn't one line's width, and where one nucleus gives most of it, ESR may see separate lines. In, Ga and Zn count as bonded to O within 2.65, 2.35 and 2.5 Å, and to H within 2.45, 2.2 and 2.25, and H to O within 1.3. Such a form is almost never the stable one, and many sites have none. Of about 2,100, 99% lay over the mean of the two neighbouring charges in HSE06, and a neutral H atom by 1.7 to 3.2 eV. In eight small radicals in r²SCAN, each element's largest principal values were on average within 3% of those of PySCF with all electrons. In another, whose spin lies in a p orbital of O, r²SCAN's isotropic part there was 50% too large, and HSE06's 4%. At a Zn with spin in its d shell, the core's term that is left out can exceed the isotropic coupling. In six defects' cells in r²SCAN, four k-points moved the largest isotropic coupling by at most 3%, though in three the gap closed, so a larger cell, which wasn't tried, might not hold the electron so. LAK's and HSE06's values are at r²SCAN's structure, and would differ at their own. No second code has repeated a film. Against the largest principal values at ten nuclei, of interstitial Zn in ZnSe, H in CaF₂, muonium in MgO and the radicals ZnH, GaO and InO, HSE06's median miss was 5%, with eight within 30%, which passes our bars of 15% and three quarters. r²SCAN's was 5%, and LAK's 6%. But the only Ga and In among them, in GaO and InO, were 46 and 68% too small in HSE06, 30 and 44% in r²SCAN, and 10 and 12% in LAK. We found no measured coupling of a vacancy, or in a film."], "members": [{"note": "Its form is shallow in r²SCAN, and may ionise in a larger cell.", "r²SCAN": 22.0, "LAK": 19.0, "HSE06": 17.0}, {"note": "Its form is shallow in r²SCAN, and may ionise in a larger cell. Its form is a separate and much higher structure.", "r²SCAN": 27.0, "LAK": 27.0, "HSE06": 21.0}, {"note": "Its form lies over another that a wider search found at its site.", "r²SCAN": 7.0, "LAK": 5.0, "HSE06": 6.0}, {"note": "Its form is shallow in r²SCAN, and may ionise in a larger cell.", "r²SCAN": 100.0, "LAK": 100.0, "HSE06": 91.0}, {"note": "Its form is shallow in r²SCAN, and may ionise in a larger cell. Its form lies over another that a wider search found at its site.", "r²SCAN": 383.0, "LAK": 355.0, "HSE06": 370.0}, {"note": "Its form is shallow in r²SCAN, and may ionise in a larger cell.", "r²SCAN": 22.0, "LAK": 18.0, "HSE06": 17.0}, {"note": "Its form is shallow in r²SCAN, and may ionise in a larger cell. Its form is a separate and much higher structure.", "r²SCAN": 145.0, "LAK": 130.0, "HSE06": 131.0}, {"note": "Its form is shallow in r²SCAN, and may ionise in a larger cell."}, {"note": "Its form is shallow in r²SCAN, and may ionise in a larger cell. Its form lies over another that a wider search found at its site.", "r²SCAN": 94.0, "LAK": 99.0, "HSE06": 86.0}, {"note": "Its form is shallow in r²SCAN, and may ionise in a larger cell. Its form is a separate and much higher structure.", "r²SCAN": 98.0, "LAK": 88.0, "HSE06": 89.0}]}, {"quantity": "¹¹⁵In's isotropic coupling at the metal with the most spin at charge 0 (with one electron trapped on metals), in MHz", "methods_and_checks": ["Plane-wave PAW DFT in VASP 6.6.1, with the potentials In_d, Ga_d_GW, Zn, O and H, at 450 eV, in a periodic amorphous cell of about 72 metal atoms, made self-consistent at the one k-point (¼, ¼, ¼). Each run begins with a rough one in PBEsol, which in a charged cell gives a BRMIX warning, as it starts from neutral atoms. Every run is a single point at a structure that r²SCAN relaxed in our DFT code, in a cell that a learned potential had quenched. A defect's structure is a minimum from a search about one site. It needn't be the lowest there, nor its charge the stable one. The cell has one defect for about 100 O, and a uniform background cancels any charge. Its O are matched to the perfect film's by the least movement, which also names any vacant site, and a distance from the defect is from the nearest of that site and its H. r²SCAN and LAK are meta-GGAs, and HSE06 is a screened hybrid. A hyperfine coupling, as ESR or ENDOR sees it, is between the cell's one unpaired electron and a nucleus, with the atoms at rest, scalar relativity and no spin–orbit coupling. It has an isotropic (Fermi contact) part and a dipolar one, and its principal values include both. The core's polarisation is included for O, and left out for the metals. The nuclear g-factors are 5.586 for ¹H, −0.758 for ¹⁷O, 1.231 for ¹¹⁵In, 1.344 for ⁶⁹Ga and 0.350 for ⁶⁷Zn, from PySCF's table. An atom's spin is that within its own sphere, so the atoms' spins add up to less than one, and H's small sphere holds only about 37% of a neutral H atom's. The spread is the share of the atoms over which the spin lies, by the participation ratio of their spins' sizes. The pattern's standard deviation is that in field of all the ESR lines together, resolved splittings included, from the couplings of all the cell's In, Ga and H, taken as those isotopes, over all directions, at a g of 2 and in a much greater field. It isn't one line's width, and where one nucleus gives most of it, ESR may see separate lines. In, Ga and Zn count as bonded to O within 2.65, 2.35 and 2.5 Å, and to H within 2.45, 2.2 and 2.25, and H to O within 1.3. Such a form is almost never the stable one, and many sites have none. Of about 2,100, 99% lay over the mean of the two neighbouring charges in HSE06, and a neutral H atom by 1.7 to 3.2 eV. In eight small radicals in r²SCAN, each element's largest principal values were on average within 3% of those of PySCF with all electrons. In another, whose spin lies in a p orbital of O, r²SCAN's isotropic part there was 50% too large, and HSE06's 4%. At a Zn with spin in its d shell, the core's term that is left out can exceed the isotropic coupling. In six defects' cells in r²SCAN, four k-points moved the largest isotropic coupling by at most 3%, though in three the gap closed, so a larger cell, which wasn't tried, might not hold the electron so. LAK's and HSE06's values are at r²SCAN's structure, and would differ at their own. No second code has repeated a film. Against the largest principal values at ten nuclei, of interstitial Zn in ZnSe, H in CaF₂, muonium in MgO and the radicals ZnH, GaO and InO, HSE06's median miss was 5%, with eight within 30%, which passes our bars of 15% and three quarters. r²SCAN's was 5%, and LAK's 6%. But the only Ga and In among them, in GaO and InO, were 46 and 68% too small in HSE06, 30 and 44% in r²SCAN, and 10 and 12% in LAK. We found no measured coupling of a vacancy, or in a film."], "members": [{"member": "cell 2, site 107, In 18 (4 O)", "note": "Its form is shallow in r²SCAN, and may ionise in a larger cell.", "r²SCAN": 3147.0, "LAK": 3259.0, "HSE06": 3489.0}, {"member": "cell 2, site 113, In 3 (4 O)", "note": "Its form is shallow in r²SCAN, and may ionise in a larger cell. Its form is a separate and much higher structure.", "r²SCAN": 5619.0, "LAK": 6044.0, "HSE06": 6285.0}, {"member": "cell 2, site 73, In 6 (3 O)"}, {"note": "Its form lies over another that a wider search found at its site."}, {"member": "cell 5, site 151, In 30 (3 O and 1 H)", "note": "Its form is shallow in r²SCAN, and may ionise in a larger cell. Its form lies over another that a wider search found at its site.", "r²SCAN": 2390.0, "LAK": 2523.0, "HSE06": 2509.0}, {"member": "cell 5, site 151, from a later search, In 24 (3 O)", "note": "Its form is shallow in r²SCAN, and may ionise in a larger cell.", "r²SCAN": 4496.0, "LAK": 4918.0, "HSE06": 4843.0}, {"member": "cell 6, site 152, In 17 (3 O)", "note": "Its form is shallow in r²SCAN, and may ionise in a larger cell. Its form lies over another that a wider search found at its site.", "r²SCAN": 6630.0, "LAK": 7033.0, "HSE06": 6876.0}]}, {"quantity": "⁶⁹Ga's isotropic coupling at the metal with the most spin at charge 0 (with one electron trapped on metals), in MHz", "methods_and_checks": ["Plane-wave PAW DFT in VASP 6.6.1, with the potentials In_d, Ga_d_GW, Zn, O and H, at 450 eV, in a periodic amorphous cell of about 72 metal atoms, made self-consistent at the one k-point (¼, ¼, ¼). Each run begins with a rough one in PBEsol, which in a charged cell gives a BRMIX warning, as it starts from neutral atoms. Every run is a single point at a structure that r²SCAN relaxed in our DFT code, in a cell that a learned potential had quenched. A defect's structure is a minimum from a search about one site. It needn't be the lowest there, nor its charge the stable one. The cell has one defect for about 100 O, and a uniform background cancels any charge. Its O are matched to the perfect film's by the least movement, which also names any vacant site, and a distance from the defect is from the nearest of that site and its H. r²SCAN and LAK are meta-GGAs, and HSE06 is a screened hybrid. A hyperfine coupling, as ESR or ENDOR sees it, is between the cell's one unpaired electron and a nucleus, with the atoms at rest, scalar relativity and no spin–orbit coupling. It has an isotropic (Fermi contact) part and a dipolar one, and its principal values include both. The core's polarisation is included for O, and left out for the metals. The nuclear g-factors are 5.586 for ¹H, −0.758 for ¹⁷O, 1.231 for ¹¹⁵In, 1.344 for ⁶⁹Ga and 0.350 for ⁶⁷Zn, from PySCF's table. An atom's spin is that within its own sphere, so the atoms' spins add up to less than one, and H's small sphere holds only about 37% of a neutral H atom's. The spread is the share of the atoms over which the spin lies, by the participation ratio of their spins' sizes. The pattern's standard deviation is that in field of all the ESR lines together, resolved splittings included, from the couplings of all the cell's In, Ga and H, taken as those isotopes, over all directions, at a g of 2 and in a much greater field. It isn't one line's width, and where one nucleus gives most of it, ESR may see separate lines. In, Ga and Zn count as bonded to O within 2.65, 2.35 and 2.5 Å, and to H within 2.45, 2.2 and 2.25, and H to O within 1.3. Such a form is almost never the stable one, and many sites have none. Of about 2,100, 99% lay over the mean of the two neighbouring charges in HSE06, and a neutral H atom by 1.7 to 3.2 eV. In eight small radicals in r²SCAN, each element's largest principal values were on average within 3% of those of PySCF with all electrons. In another, whose spin lies in a p orbital of O, r²SCAN's isotropic part there was 50% too large, and HSE06's 4%. At a Zn with spin in its d shell, the core's term that is left out can exceed the isotropic coupling. In six defects' cells in r²SCAN, four k-points moved the largest isotropic coupling by at most 3%, though in three the gap closed, so a larger cell, which wasn't tried, might not hold the electron so. LAK's and HSE06's values are at r²SCAN's structure, and would differ at their own. No second code has repeated a film. Against the largest principal values at ten nuclei, of interstitial Zn in ZnSe, H in CaF₂, muonium in MgO and the radicals ZnH, GaO and InO, HSE06's median miss was 5%, with eight within 30%, which passes our bars of 15% and three quarters. r²SCAN's was 5%, and LAK's 6%. But the only Ga and In among them, in GaO and InO, were 46 and 68% too small in HSE06, 30 and 44% in r²SCAN, and 10 and 12% in LAK. We found no measured coupling of a vacancy, or in a film."], "members": [{"note": "Its form is shallow in r²SCAN, and may ionise in a larger cell.", "r²SCAN": 2290.0, "LAK": 2515.0, "HSE06": 2465.0}, {"member": "cell 5, site 96, Ga 39 (2 O and 1 H)", "note": "Its form is shallow in r²SCAN, and may ionise in a larger cell."}, {"member": "cell 6, site 86, Ga 47 (2 O and 1 H)", "note": "Its form is shallow in r²SCAN, and may ionise in a larger cell. Its form is a separate and much higher structure.", "r²SCAN": 2721.0, "LAK": 2984.0, "HSE06": 2857.0}]}]}